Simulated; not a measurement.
{"formula": "SrYAgS3", "space_group": "Cmcm", "property": "lattice thermal conductivity", "of": {"temperature_K": 300}, "method": {"name": "harmonic phonons by finite displacements in r²SCAN", "program": "Our DFT code for the forces and phonopy 4.13 for the interpolation, with our own scripts for the force constants and sums", "known_error": "In our tests of r²SCAN, 11 of 136 crystals with a measured structure had an imaginary mode, and in 7 crystals whose lowest mode was at 20i to 73i cm⁻¹, VASP's lay within 9 cm⁻¹ of it."}, "notes": ["Wavevectors q are in the reciprocal axes of the conventional cell. After ≡ comes the shortest equivalent one.", "The remaining notes are on the crystal's structure and ground state.", "r²SCAN puts Cu's and Ag's filled d levels too high, so such a compound's gap is typically 0.6 to 1.1 eV too narrow, and can close."], "caution": "The crystal's structure or ground state is in some doubt; see the notes after the results.", "values": {"conductivity_W_per_m_K": null}, "structure": {"cell": {"a": 4.043, "b": 13.286, "c": 10.312}, "sites": [["Ag", "4c", 0, 0.4731, 0.25], ["Sr", "4c", 0, 0.7509, 0.25], ["Y", "4a", 0, 0, 0], ["S", "4c", 0, 0.0874, 0.25], ["S", "8f", 0, 0.3619, 0.0562]], "relaxed_in": "r²SCAN", "starting_structure": "a calculated one from the Open Quantum Materials Database"}, "ground_state": {"method": "r²SCAN", "program": "our DFT code", "energy_above_hull_meV_per_atom": 29, "magnetic_order": "none"}, "notes_on_the_results": {"notes": ["No conductivity was calculated, since the Boltzmann equation needs every phonon to be real.", "There are imaginary modes at 1 of the 6 wavevectors that were calculated. The lowest calculated mode is 20i cm⁻¹ at the zone-boundary point q = (1, 0, 0) ≡ (0, 1, 0). It has 37% of its kinetic energy on Sr, 23% on S, 23% on Y and 18% on Ag, and moves the atoms mostly along c. Sr moves furthest. So the crystal would probably distort at 0 K, unless zero-point motion prevents it. Heat can make such a structure stable, which harmonic phonons can't show.", "The remaining notes are on the crystal's structure and ground state.", "Another structure of this formula, one from OQMD in space group C2/m, lies 26 meV per atom below the crystal."]}, "run_times": {"this_property": ["Our DFT code, r²SCAN single point (12 atoms, 96 k-points): 17 s on 4 vCPUs (Intel Xeon).", "Our DFT code, r²SCAN single point, 56 runs: from 11 s (12 atoms, 96 k-points) to 49 s (24 atoms, 48 k-points) on 16 vCPUs (Intel Xeon), summing to 25 min.", "Our DFT code, r²SCAN DFPT permittivity and Born charges with their ground state (12 atoms, 81 k-points, further k-points of its own for the field's response): 43 s on 16 vCPUs (Intel Xeon).", "phonopy, phonon spectrum and thermal properties from given force constants (12 atoms): 3 s on 4 vCPUs (AMD EPYC).", "phonopy, phonon density of states from given force constants (12 atoms): 2 s on 4 vCPUs (AMD EPYC).", "Together these used 7.0 vCPU-hours."]}}